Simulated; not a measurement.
{"formula": "CoPdF6", "space_group": "R-3", "property": "band gap and magnetic moments under pressure", "method": {"name": "r²SCAN+U (U = 2.3 eV on Co), from cells of slightly less and more volume with the shape and atoms relaxed, at 0 K", "program": "dft", "known_error": "In our tests of r²SCAN on nine mostly stiff crystals without moments, the gap's dE/d ln V was on average 1.0 eV from the measured one and its dE/dP 7 meV per GPa, though a soft crystal's error per GPa can be many times that, and those tests say nothing of a magnet's slopes."}, "notes": ["The remaining notes are on the crystal's structure and ground state.", "In our tests on five chlorides and bromides, the gap in r²SCAN with a U was up to 1.5 eV too narrow. We have tested no fluoride, whose gap may be several eV too narrow.", "r²SCAN+U can choose the wrong magnetic order, or give one to a crystal that really has none."], "caution": "Some of these results are doubtful; see the notes after them.", "values": {"gap_slope_with_pressure_meV_per_GPa": 6.5, "gap_slope_with_log_volume_eV": -0.26, "least_direct_gap_slope_with_log_volume_eV": 0.1, "log_moment_slope_with_log_volume": -0.02, "hydrostatic_bulk_modulus_GPa": 40.3}, "structure": {"cell": {"a": 4.966, "c": 13.575}, "sites": [["Co", "3a", 0, 0, 0], ["Pd", "3b", 0, 0, 0.5], ["F", "18f", 0.0077, 0.3573, 0.2486]], "relaxed_in": "r²SCAN+U (U = 2.3 eV on Co)", "starting_structure": "a calculated one from the Alexandria database"}, "ground_state": {"method": "r²SCAN+U", "program": "dft", "energy_above_hull_meV_per_atom": 0, "band_gap_eV": 1.44, "magnetic_order": "ferromagnetic"}, "notes_on_the_results": {"notes": ["With 2% less and more volume (steps of 0.02 in ln V), and the shape and atoms relaxed, in the same magnetic order, the pressure changes by +0.86 and −0.75 GPa, which is a bulk modulus of 40.3 GPa. Each 1% of volume changes a by 0.50% and c by −0.01%.", "The r²SCAN+U gap changes by +6 meV when squeezed and by −5 meV when stretched, so dE/d ln V is −0.26 eV and dE/dP is 6.5 meV per GPa.", "The least direct gap changes by −2 meV when squeezed and by +2 meV when stretched, so its dE/d ln V is 0.10 eV and its dE/dP is −2.5 meV per GPa.", "The integral of the spin density's size, which is 0.39 μB per atom, changes by +0.04% when squeezed and by −0.05% when stretched, so d ln m/d ln V is −0.02. The net moment doesn't change.", "A slope of under 1 eV in the volume is within the method's error, so even its sign is unsure."]}, "run_times": {"this_property": ["r²SCAN+U relaxation in a fixed cell, 5 runs (8 atoms, 432 k-points, spin-polarised): from 10 s (1 step) to 17 s (3 steps) on 16 vCPUs (AMD EPYC), summing to 69 s.", "r²SCAN+U single point with band energies, 3 runs (8 atoms, 432 k-points, spin-polarised): from 9 s (bands at 44 k-points) to 10 s (bands at 43 k-points) on 16 vCPUs (AMD EPYC), summing to 29 s.", "Together these used 26 vCPU-minutes."]}}